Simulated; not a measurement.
{"formula": "Y2Cu2O5", "space_group": "Pna2_1", "property": "lattice thermal conductivity", "of": {"temperature_K": 600}, "method": {"name": "the phonons' Boltzmann equation with three-phonon, four-phonon and isotope scattering but none by spins, and wave-like tunnelling between branches, on forces from r²SCAN", "program": "The DFT code, phono3py 4.13 and FourPhonon 1.3, with our own scripts for the force constants", "known_error": "Our test against measurement left out runs that failed such a check."}, "notes": ["The forces are those of the antiferromagnetic state that was calculated, at 0 K. Heat that the spins carry is left out, and so is their scattering of phonons. That scattering would lower the lattice's part, above all where the spins are disordered. In our test at 300 K, MnF₂, MnO and MnTe, and NiO and Fe₂O₃ with a U, came out at 0.7 to 1.4 times their measured conductivities, but Cr₂O₃ at 3.4 times.", "An element's sites are numbered in the order in which the structure lists them.", "Wavevectors q are in the reciprocal axes of the conventional cell.", "The remaining notes are on the crystal's structure and ground state.", "r²SCAN can choose the wrong magnetic order, or give one to a crystal that really has none."], "caution": "Some of these results are doubtful; see the notes after them.", "structure": {"cell": {"a": 10.804, "b": 3.506, "c": 12.451}, "sites": [["Y", "4a", 0.0429, 0.2203, 0], ["Y", "4a", 0.2074, 0.2194, 0.3281], ["Cu", "4a", 0.0116, 0.34, 0.7161], ["Cu", "4a", 0.2378, 0.1556, 0.6125], ["O", "4a", 0.075, 0.7264, 0.3545], ["O", "4a", 0.0725, 0.2775, 0.5666], ["O", "4a", 0.1248, 0.3467, 0.1641], ["O", "4a", 0.1754, 0.7234, 0.9743], ["O", "4a", 0.1768, 0.2164, 0.7625]], "relaxed_in": "r²SCAN", "starting_structure": "a measured one from the Crystallography Open Database"}, "values": {"conductivity_W_per_m_K": null}, "ground_state": {"method": "r²SCAN", "program": "dft", "energy_above_hull_meV_per_atom": 31, "magnetic_order": "antiferromagnetic"}, "notes_on_the_results": {"notes": ["The conductivity isn't settled, since the mesh of phonons is too coarse for it.", "The solution itself came to 4.31 W/(m K), as a mean over directions. That and the figures below may be far off, and count as no values. The force constants were fitted to the forces in 70 randomly displaced supercells, with Born charges found by perturbation theory with PBEsol+U, on the crystal as relaxed in that, with a U of 7 eV on Cu.", "By direction, the solution came to 3.60 W/(m K) along a, 5.45 along b and 3.88 along c.", "The heat capacity is 2.98 MJ/(m³ K). In displacements as large as classical thermal motion's, the cubic forces are 25% of the harmonic ones. The strongest bonds set that figure, which says little of a loosely held atom. Over all the modes, most of which carry little heat, the phonons' widths are on average 3.6% of their frequencies. Four-phonon collisions make 8% of the scattering of those that carry the heat.", "Half of the heat is carried by phonons below 54 cm⁻¹, and nine tenths below 158, in a spectrum that reaches 630. Half is carried by free paths of over 43 nm, in modes that hold 0.47% of the heat capacity. Half is carried by phonons that are faster than 2.8 km/s, and half by those that live longer than 11 ps. These medians follow whichever modes still carry the heat, so more scattering can raise them.", "By frequency, in steps of 25 cm⁻¹ from zero, the shares of the heat are 8, 36, 26, 11, 4, 4, 3, 2, 1 and 1%, with 4% above 250. By branch, counted from the lowest at each wavevector, the first 6 carry 26, 24, 11, 6, 5 and 3%, and the other 102 together 26%.", "These are the 8 modes with the largest shares of the heat on this mesh of 117 wavevectors, each with its number of equivalent wavevectors, its frequency, speed and lifetime, and their joint share: branch 3 at q = (0, 1/13, 0), ×2, 43 cm⁻¹, 5.6 km/s, 31 ps, 5.4%; branch 2 at q = (0, 1/13, 0), ×2, 22 cm⁻¹, 3.0 km/s, 96 ps, 4.9%; branch 2 at q = (1/3, 1/13, 1/3), ×8, 50 cm⁻¹, 3.3 km/s, 17 ps, 4.5%; branch 1 at q = (0, 0, 1/3), ×2, 27 cm⁻¹, 2.9 km/s, 60 ps, 4.2%; branch 1 at q = (1/3, 1/13, 0), ×4, 42 cm⁻¹, 3.4 km/s, 24 ps, 4.0%; branch 5 at q = (0, 1/13, 1/3), ×4, 67 cm⁻¹, 5.1 km/s, 9.6 ps, 3.2%; branch 1 at q = (0, 1/13, 0), ×2, 18 cm⁻¹, 2.6 km/s, 79 ps, 2.9%; branch 1 at q = (0, 1/13, 1/3), ×4, 36 cm⁻¹, 3.2 km/s, 21 ps, 2.8%. The modes nearest Γ also stand for the longer waves that the mesh misses, so their shares, and those of the lowest frequencies, depend on the mesh.", "It would be 7% higher without four-phonon scattering, the same with one isotope of each element, and the same by relaxation times, which treat every collision as resisting the flow. Tunnelling between modes gives 15% of it, or 0.66 W/(m K), which is left out of the shares of the heat above. Our own correction for the longest sound waves, which phono3py's mesh samples poorly, gives 16% of the conductivity. In grains of 100 nm, whose walls scatter every phonon, it is 3.07 W/(m K), or 71% as much. Of the heat in those grains, tunnelling aside, half is carried below 67 cm⁻¹ and nine tenths below 190, and the lowest three branches carry 47%. With the bulk crystal's tunnelling, the conductivity within such a grain is 2.78 W/(m K) along a, 3.70 along b and 2.74 along c. Tunnelling isn't calculated again for the mean values without four-phonon scattering, with one isotope of each element and in grains, but is held at 0.66 W/(m K).", "By the fitted force constants, the lowest optical mode at Γ is 69 cm⁻¹, with 58% of its kinetic energy on Y (54% on Y2), 25% on Cu (18% on Cu1) and 17% on O; and the lowest mode of the waves that double the cell, at q = (1/2, 0, 0), is 39 cm⁻¹, moving the atoms mostly along b, with 50% of its kinetic energy on Y (25% on Y1 and 24% on Y2), 29% on Cu (15% on Cu2 and 14% on Cu1) and 21% on O. Under 40 cm⁻¹ the fit can be off by tens of cm⁻¹, and can hide a weak instability.", "A separate calculation of its harmonic spectrum, by frozen waves, found no imaginary mode at its own wavevectors.", "The remaining notes are on the crystal's structure and ground state.", "Without a U, the gap in r²SCAN of a compound with moments on an open d shell can be several times too narrow."]}, "run_times": {"this_property": ["Drawing of randomly displaced supercells: 4 s on 4 vCPUs (AMD EPYC).", "r²SCAN single point, 74 runs (spin-polarised): from 68 s (108 atoms, 2×2×2 k-mesh) to 6.5 min (180 atoms, 12 k-points) on 16 vCPUs (AMD EPYC), summing to 2.9 h.", "PBEsol+U single point, 2 runs (36 atoms, 24 k-points, spin-polarised): 64 to 74 s each on 4 vCPUs (AMD EPYC).", "PBEsol+U single point (36 atoms, 108 k-points, spin-polarised): 65 s on 16 vCPUs (AMD EPYC).", "PBEsol+U search for the lowest filling of the orbitals (36 atoms, 6 k-points, spin-polarised, light settings): 65 s on 4 vCPUs (AMD EPYC).", "PBEsol+U relaxation (36 atoms, 24 k-points, spin-polarised, 5 steps): 49 s on 16 vCPUs (AMD EPYC).", "PBEsol+U single point with band energies, 3 runs (36 atoms, 108 k-points, spin-polarised): from 80 s (bands at 20 k-points) to 1.9 min (bands at 62 k-points) on 16 vCPUs (AMD EPYC), summing to 4.8 min.", "PBEsol+U DFPT permittivity and Born charges with their ground state (36 atoms, 40 k-points, 160-point k-mesh for the field's response in a reduced basis, spin-polarised): 15 min on 32 vCPUs (AMD EPYC).", "phono3py and FourPhonon, phonon Boltzmann transport with three-phonon scattering and randomly sampled four-phonon processes, after a fit of force constants to given forces (36 atoms, 117 three-phonon q-points): 12 min on 16 vCPUs (AMD EPYC).", "Together these used 60 vCPU-hours."]}}